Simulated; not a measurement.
{"formula": "CoSI", "space_group": "C2/m", "property": "spin–orbit splittings at the band edges", "method": {"name": "r²SCAN with spin–orbit coupling", "program": "dft", "known_error": "In our tests on 11 semiconductors with no atom heavier than tellurium, r²SCAN's split-off energies were typically 5% under the measured ones (in Carrier and Wei, arXiv:cond-mat/0403409), while its gaps are usually too narrow, and its spin splittings have had only one test against measurement (Sakano et al., arXiv:1205.3005)."}, "notes": ["The bands, and so the gap, were made self-consistent with spin–orbit coupling, with no atom moved.", "The crystal has an inversion, which with time reversal keeps every level twofold, so no band's spins are split.", "Coordinates of k are in the reciprocal axes of the conventional cell."], "caution": "The crystal's structure or ground state is in some doubt; see the notes after the results.", "values": {"r²SCAN_gap_without_the_coupling_eV": 0.56, "r²SCAN_gap_with_the_coupling_eV": 0.47, "valence_top_at": "Γ", "conduction_bottom_at": "zone-boundary point k = (1, 0, −0.5)", "valence_spin_splitting_meV": 0, "valence_spin_splitting_coefficient_α_eV_Å": 0, "conduction_spin_splitting_meV": 0, "conduction_spin_splitting_coefficient_α_eV_Å": 0}, "structure": {"cell": {"a": 14.681, "b": 3.495, "c": 6.153, "beta": 124.1}, "sites": [["Co", "4i", 0.251, 0, 0.2759], ["S", "4i", 0.1592, 0, 0.4582], ["I", "4i", 0.3774, 0, 0.0892]], "relaxed_in": "r²SCAN+rVV10", "starting_structure": "a guess, made by putting other elements into a structure that a learned potential had relaxed, and scaling its cell"}, "ground_state": {"method": "r²SCAN+rVV10", "program": "dft", "energy_above_hull_meV_per_atom": 113, "magnetic_order": "none"}, "notes_on_the_results": {"notes": ["Without the coupling, neither edge is a threefold level that lies clear of the other bands, so no split-off energy is given.", "The remaining notes are on the crystal's structure and ground state.", "At its size, the gap in r²SCAN+rVV10 is typically 20 to 40% too narrow, by our tests, and can be under half the real one."]}, "run_times": {"this_property": ["r²SCAN single point, 2 runs (6 atoms): 8 s (80 k-points) and 20 s (288 k-points) on 4 vCPUs (Intel Xeon).", "r²SCAN single point with band energies (6 atoms, 160 k-points, bands at 283 k-points): 9 s on 16 vCPUs (Intel Xeon).", "r²SCAN single point with band energies, 2 runs (6 atoms, 160 k-points): 11 s (bands at 60 k-points) and 14 s (bands at 82 k-points) on 4 vCPUs (Intel Xeon).", "r²SCAN+SOC single point with band energies (6 atoms, 135 k-points, with a search for the band edges over many further k-points): 11 s on 16 vCPUs (Intel Xeon).", "Together these used 8.9 vCPU-minutes."]}}